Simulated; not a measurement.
{"title": "A matched pair for the selective deposition of Ru: RuO₄, with no inhibitor, on Ru(0001) and on chlorinated cristobalite", "precursor": "RuO₄ [ruthenium tetroxide]", "co-reactant": "H₂ [hydrogen]", "series": ["Selective deposition: each precursor, with no inhibitor, on two surfaces. The first is bare Ru(0001), and the second is α-cristobalite SiO₂(101) with 4.9 Cl per nm²", "Selective deposition: RuO₄ [ruthenium tetroxide], with no inhibitor, on two surfaces. The first is bare Ru(0001), and the second is each member in turn"], "method": "Plane-wave PAW DFT, on periodic slabs. Learned potentials quenched any glass and proposed the poses and paths, and r²SCAN+rVV10 refined the lowest, so it gives the structures, bond lengths and charges. The other functionals' energies are single points on those structures, with hybrids only where the slab has a gap. A lower pose or path may exist, and only a few sorts of first reaction were searched.", "known_errors": "Such calculations failed our test of whether they predict a measured selectivity. A kinetic rule, which we fixed beforehand, turned their energies into a call of growth on one surface, on the other, or with no selectivity. It was right for 22 of 50 published cases (44%), where always saying “no selectivity” is right for 25. Of the 25 selective cases it got 6 and had 3 backwards, and it called 9 of the other 25 selective. Where all the functionals agreed it was right for 19 of 38. On 24 further cases it got 11, as does that same guess. This tests the slabs, the energies and that rule together, and says nothing of any one energy's accuracy. The simpler comparisons of rates that are given here weren't tested themselves, and neither they nor the methods' agreement should be read as a forecast of whether or where a film grows. Each surface is one small, ideal patch, which is taken to stay as it is. A rate is that of the most reactive site that was found, however scarce, so a face with few such sites can seem as reactive as one with many. Steps, grain boundaries, dirt, later reactions, the precursor's decomposition in the gas and the growth of nuclei are left out, so a ratio of first steps' rates isn't a film's selectivity. This method's transition states missed our check against measurements: r²SCAN+rVV10 put 18 of 19, mostly of small molecules on silicon and metals, lower against the gas than experiments do, and was off by 0.38 eV on average (76% of their mean size, or 3.7 decades in a rate at 250 °C), and rev-vdW-DF2 by 0.30 eV (59%). A second check judged r²SCAN+rVV10's mean errors by pass marks that we fixed beforehand. Its measurements are mostly of small molecules, and its desorptions mostly of weakly bound ones, near 200 K. The 55 free-energy barriers to desorption from metals were 22% off, mostly too high, which passes, but is no better than guessing one value for all (rev-vdW-DF2 was 30% off, mostly too low, and misses). Without Au and Ag r²SCAN+rVV10's error is 32%, which would miss. The 31 on bare oxides and graphite were 18% off, which passes (rev-vdW-DF2 was 29% off, and misses). The 20 prefactors of desorption were 1.5 decades off, mostly too high, which only just passes, but is no better than guessing one value for all. The 16 free-energy barriers to a first reaction on metals were 26% off, mostly too low, which misses (rev-vdW-DF2 was 26% off, mostly too low, and misses). The 14 free-energy barriers to a layer's decomposition on metals were 51% off, mostly too high, which misses, and is no better than guessing one value for all (rev-vdW-DF2 was 50% off, and misses). The worst was four times too high, in a perfect layer that left its fragments no free site, and 3 more layers gave no value. The 10 chances that a precursor reacts at a collision were 4.2 decades off, too high in 8, which misses, and is no better than guessing one value for all (rev-vdW-DF2 was 4.0 decades off, too high in 8, and misses). About half of those references are our estimates from the dose that saturates a face, whereas the calculation is for its best site. The 12 chances that H₂ or CH₄ reacts at a collision with a metal were 1.6 decades off, too high in 12, which passes (rev-vdW-DF2 was 1.0 decades off, too high in 10, and passes). The 43 full layers' densities were 27% off, which misses. On metals the outcome was right for 42 of 43 molecules that react on heating, and 18 of 27 that leave whole, which misses. Another 5 of its slowest cases hadn't ended. No rate was checked for a precursor of Mo, Ru or Hf, on a native oxide, or for any precursor on a layer.", "definitions": "Energies are electronic ones, in eV, with no zero-point term. A binding energy, a top and a reaction energy count from the surface and the molecule apart, and are negative where they lie lower. A reaction's top is its highest saddle, or what stands in for one, and its products may lie higher still. Its barrier is that top above the whole molecule's bound state, as it's given. No barrier was searched between that state and the gas or a path's start, so the desorption barrier is taken as the binding's size. A reaction's values are those of the site where its path was followed, and its product may lie lower at another. A table of the fastest reaction's rates takes each method's own fastest at each temperature. A star marks what is bound to the surface, and ·H a molecule or ligand that has taken up a hydrogen.", "rates": {"about": "Rates are by transition-state theory, from each named method's energies on r²SCAN+rVV10's structures, with a value for each temperature. The spread is the range of the methods' logarithms. rev-vdW-DF2 and optB88-vdW are close kin, so their agreement shows little. Gases are ideal, with their translation, rigid rotation, symmetry number and spin. Calculated vibrations are r²SCAN+rVV10's harmonic ones, of the whole molecule and of the surface's light atoms that it engages. A small imaginary one counts as real, and any under 50 cm⁻¹ is raised to that. Estimated vibrations come from a rule of ours, which turns a gas's rigid motions into soft vibrations and is fitted to calculated ones, so their prefactors are only typical ones. On 919 calculated states, most of them outside that fit, it misses the free energy's thermal part by 12% on average (about 13-fold in a rate at 280 °C), and by far more with bulky ligands, so it's shifted to match a like calculated state where there is one. Every site is taken to cover 0.2 nm², to match the calculated one, to ignore its neighbours and to trap each molecule that strikes it while it's empty. Desorption follows from that by detailed balance. “At once” marks a constant over kT/h, about 10¹³ s⁻¹, where this theory fails and no spread is given. A reaction's rate is how fast an unreacted site is converted for good, if that were its only reaction. A product can fall back until its by-product leaves, or until a further step uses it up, which is assumed to take a second. Only the time that a site spends unreacted is counted, so a rate can exceed that step's. An H atom that splits off an arriving molecule on a metal is assumed not to return. The rate includes the wait for a molecule, so it can't exceed the collisions, and methods that all reach that limit may still differ on the barrier. Tunnelling, other conformers and a weakly bound molecule's free gliding are left out, so the spread isn't the whole error. These are single steps on an ideal face, and not rates of growth.", "celsius": [150, 250, 350], "pressures_Pa": {"precursor": 10, "co-reactant": 100}}, "surfaces": {"Ru(0001)": {"is": "bare Ru(0001)", "work_function_eV": {"r²SCAN+rVV10": 5.15}}, "chlorinated cristobalite": {"is": "α-cristobalite SiO₂(101) with 4.9 Cl per nm²", "slab's_band_edges_from_the_vacuum_eV": {"r²SCAN+rVV10": {"highest_filled": -8.57, "lowest_empty": -1.79}, "HSE06-D3(BJ)": {"highest_filled": -9.26, "lowest_empty": -1.52}}}}, "precursor_on_the_clean_surfaces": {"Ru(0001)": {"cell": "1.01 nm², 64 atoms before the gas, 3×3 k-points and 540 eV", "doubts": ["Some of these results are doubtful; see the notes after them."], "whole_molecule": {"held_by": "9 bonds between its O and the face's Ru and 1 bond between its Ru and the face's Ru", "shortest_distances_Å": {"its O to the face's Ru": 2.13, "its Ru to the face's Ru": 2.78}, "its_most_stretched_bond": "Ru–O, by 17%", "bader_charge_of_the_bound_molecule_e": -1.9, "binding_energy_eV": {"r²SCAN+rVV10": -4.76, "rev-vdW-DF2": -4.09, "optB88-vdW": -4.15, "spread": "0.67 eV (14%)"}, "vibrations": "calculated", "desorption": {"log10_prefactor_per_second_at_250_C": 16.8, "log10_rate_constant_per_second": {"r²SCAN+rVV10": [-39.2, -28.5, -21.2], "rev-vdW-DF2": [-31.1, -21.9, -15.7], "optB88-vdW": [-31.9, -22.5, -16.2], "spread": [8.1, 6.6, 5.5]}}}, "fastest_reaction_by_r²SCAN+rVV10_at_250_C": {"equation": "RuO₄ → RuO₃* + O*", "doubts": ["Some of these results are doubtful; see the notes after them."], "sort": "scission of its Ru–O bond", "lengths_at_its_top_Å": {"Ru–O, parting": 2.31}, "bader_charge_of_the_gas's_atoms_at_its_end_e": -2.4, "barrier_eV": "Its top lies below the bound state that is given.", "top_eV": {"r²SCAN+rVV10": -5.26, "rev-vdW-DF2": -4.54, "optB88-vdW": -4.56, "spread": "0.72 eV (14%)"}, "reaction_energy_eV": {"r²SCAN+rVV10": -5.64, "rev-vdW-DF2": -4.83, "optB88-vdW": -4.86, "spread": "0.81 eV (14%)"}, "vibrations": "calculated", "notes_on_the_results": {"doubts": ["One of its bonds parts where no saddle was located, so its saddle is that of another stage.", "Its reaction energy is that of a lower form of the product, to which no way was calculated."]}}, "log10_rate_of_the_fastest_reaction_per_site_per_second": {"r²SCAN+rVV10": [4.3, 4.3, 4.2], "rev-vdW-DF2": [4.3, 4.3, 4.2], "optB88-vdW": [4.3, 4.3, 4.2], "spread": [0.0, 0.0, 0.0]}, "notes_on_the_results": {"doubts": ["The search for poses also met a reacted state (RuO₄ → RuO₂* + O* + O*) at about -6.7 eV in r²SCAN+rVV10, below the bound molecule and every product on the surface that is given. No path to it is given, so the molecule may be held more firmly than these values and rates suggest.", "One of its paths starts from a minimum at about -5.3 eV in r²SCAN+rVV10, which lies below the bound molecule but wasn't counted as whole. A molecule that settles there is held more firmly, and may face higher barriers, than is given."]}}, "chlorinated cristobalite": {"cell": "1.63 nm², 104 atoms before the gas, 1×1 k-points and 540 eV", "whole_molecule": {"held_by": "no bond or hydrogen bond, going by distances", "shortest_distances_Å": {"its O to the face's Si": 3.14}, "bader_charge_of_the_bound_molecule_e": -0.03, "binding_energy_eV": {"r²SCAN+rVV10": -0.4, "rev-vdW-DF2": -0.28, "optB88-vdW": -0.43, "HSE06-D3(BJ)": -0.43, "ωB97M-V": -0.39, "spread": "0.15 eV (37%)"}, "vibrations": "calculated", "desorption": {"log10_prefactor_per_second_at_250_C": 15.1, "log10_rate_constant_per_second": {"r²SCAN+rVV10": [11.7, 12.4, 12.8], "rev-vdW-DF2": ["at once", "at once", "at once"], "optB88-vdW": [11.3, 12.1, 12.6], "HSE06-D3(BJ)": [11.3, 12.1, 12.5], "ωB97M-V": [11.7, 12.4, 12.8]}}}, "fastest_reaction_by_r²SCAN+rVV10_at_250_C": {"equation": "Cl* + RuO₄ → RuO₄Cl*, bound by one of its O in the place of that Cl", "doubts": ["Some of these results are doubtful; see the notes after them."], "sort": "insertion of its Ru=O into the face's bond to Cl", "lengths_at_its_top_Å": {"Cl–Si, parting": 2.22, "Ru–Cl, forming": 2.76, "O–Si, forming": 1.91}, "bader_charge_of_the_gas's_atoms_at_its_end_e": -0.51, "barrier_eV": {"r²SCAN+rVV10": 1.33, "rev-vdW-DF2": 1.3, "optB88-vdW": 1.34, "HSE06-D3(BJ)": 1.48, "ωB97M-V": 1.54, "spread": "0.24 eV (18%)"}, "top_eV": {"r²SCAN+rVV10": 0.93, "rev-vdW-DF2": 1.02, "optB88-vdW": 0.91, "HSE06-D3(BJ)": 1.05, "ωB97M-V": 1.14, "spread": "0.23 eV (25%)"}, "reaction_energy_eV": {"r²SCAN+rVV10": 0.22, "rev-vdW-DF2": 0.31, "optB88-vdW": 0.15, "HSE06-D3(BJ)": 0.3, "ωB97M-V": 0.39, "spread": "0.24 eV (109%)"}, "vibrations": "calculated", "log10_prefactor_per_second_at_250_C": 11.3, "notes_on_the_results": {"doubts": ["By r²SCAN+rVV10 at 250 °C its product mostly falls back, so its rate rests on the assumed further step, and would be higher if that is quicker."]}}, "log10_rate_of_the_fastest_reaction_per_site_per_second": {"r²SCAN+rVV10": [-15.8, -15.1, -14.6], "rev-vdW-DF2": [-16.9, -16.0, -15.4], "optB88-vdW": [-15.0, -14.5, -14.1], "HSE06-D3(BJ)": [-16.8, -15.9, -15.3], "ωB97M-V": [-17.9, -16.8, -16.0], "spread": [2.9, 2.3, 1.9]}, "other_reactions": [{"equation": "RuO₄ → RuO₄, which only trades O with the face, and is left with no bond to it (one of its paths)", "doubts": ["Some of these results are doubtful; see the notes after them."], "r²SCAN+rVV10": {"reaction_energy_eV": -0.35}, "notes_on_the_results": {"doubts": ["Bonds other than its own changed too, and the energies include that.", "Its product is a neutral RuO₄ with no bond to the face, which could desorb. That wasn't calculated, so its rate isn't that of anything's staying, and leaves out any escape before that product falls back."]}}, {"equation": "RuO₄ → RuO₄, which only trades O with the face, and is left with no bond to it (one of its paths)", "doubts": ["Some of these results are doubtful; see the notes after them."], "r²SCAN+rVV10": {"reaction_energy_eV": -0.35}, "notes_on_the_results": {"doubts": ["Another proposed path, which might be lower, came to nothing in DFT.", "Bonds other than its own changed too, and the energies include that.", "Its product is a neutral RuO₄ with no bond to the face, which could desorb. That wasn't calculated, so its rate isn't that of anything's staying, and leaves out any escape before that product falls back."]}}]}}, "co_reactant_on_the_clean_surface": {"Ru(0001)": {"cell": "1.01 nm², 64 atoms before the gas, 3×3 k-points and 510 eV", "doubts": ["Some of these results are doubtful; see the notes after them."], "whole_molecule": {"held_by": "2 bonds between its H and the face's Ru", "shortest_distances_Å": {"its H to the face's Ru": 1.7}, "its_most_stretched_bond": "H–H, by 28%", "bader_charge_of_the_bound_molecule_e": -0.07, "binding_energy_eV": {"r²SCAN+rVV10": -0.68, "rev-vdW-DF2": -0.51, "optB88-vdW": -0.43, "spread": "0.25 eV (37%)"}, "vibrations": "calculated", "desorption": {"log10_prefactor_per_second_at_250_C": 14.7, "log10_rate_constant_per_second": {"r²SCAN+rVV10": [7.1, 8.5, 9.5], "rev-vdW-DF2": [9.1, 10.2, 10.9], "optB88-vdW": [10.1, 11.0, 11.6], "spread": [3.0, 2.5, 2.1]}}}, "fastest_reaction_by_r²SCAN+rVV10_at_250_C": {"equation": "H₂ → H* + H*", "doubts": ["Some of these results are doubtful; see the notes after them."], "sort": "scission of its H–H bond", "lengths_at_its_top_Å": {"H–H, parting": 1.17}, "bader_charge_of_the_gas's_atoms_at_its_end_e": -0.56, "barrier_eV": {"r²SCAN+rVV10": 0.02, "rev-vdW-DF2": 0.03, "optB88-vdW": 0.04, "spread": "0.02 eV"}, "top_eV": {"r²SCAN+rVV10": -0.66, "rev-vdW-DF2": -0.48, "optB88-vdW": -0.38, "spread": "0.28 eV (42%)"}, "reaction_energy_eV": {"r²SCAN+rVV10": -1.38, "rev-vdW-DF2": -1.17, "optB88-vdW": -1.04, "spread": "0.34 eV (25%)"}, "vibrations": "calculated", "notes_on_the_results": {"doubts": ["By r²SCAN+rVV10 at 250 °C its H could return within a second, so its rate holds only if that H is carried off."]}}, "log10_rate_of_the_fastest_reaction_per_site_per_second": {"r²SCAN+rVV10": [6.3, 6.2, 6.2], "rev-vdW-DF2": [6.3, 6.2, 6.2], "optB88-vdW": [6.3, 6.2, 6.2], "spread": [0.0, 0.0, 0.0]}, "notes_on_the_results": {"doubts": ["The bound molecule has a bond far longer than in the gas (H–H, by 28%), so it's only loosely called whole."]}}}, "comparison": {"about": "These are calculated steps on ideal slabs, and no forecast of whether or where a film grows, even where the methods agree. A rule that we built on such steps called 22 of 50 published cases of selective deposition rightly (44%), where always saying “no selectivity” gets 25. What follows comes from the same states as the rates above. The precursor's uptake is how often an empty site gains it for at least a second. Where the bound molecule stays that long, every collision is assumed to count, less any that a calculated saddle before that state turns back. Otherwise it's the collisions times the chance of its likeliest reaction that leaves its central atom there. It has a range where a product can fall back or carry that atom off, or where the whole molecule, if it ignored its neighbours, would fill most sites but leaves within a second, as the further step that uses that state up takes a second or no time. Where r²SCAN+rVV10 has a by-product leave within that second, its calculated exit is the further step, and gives no range.", "log10_of_the_precursor's_uptake_on_Ru(0001)_over_that_on_chlorinated cristobalite": {"r²SCAN+rVV10": ["16.1 to 20.1", "13.8 to 19.4", "12.2 to 18.8"], "rev-vdW-DF2": ["17.2 to 21.2", "14.6 to 20.2", "12.9 to 19.6"], "optB88-vdW": ["15.8 to 19.3", "13.6 to 18.8", "12.0 to 18.3"], "spread": [1.9, 1.4, 1.3]}, "at_250_C": "By r²SCAN+rVV10, on Ru(0001) the precursor binds by 4.8 eV and stays, and is assumed to be taken up at every collision, which is an upper limit, as any barrier on its way in is left out. On chlorinated cristobalite the precursor is taken up by reacting (Cl* + RuO₄ → RuO₄Cl*, bound by one of its O in the place of that Cl), at under 10^-10 s⁻¹, or at about 10^-10 s⁻¹ if that product, which can fall back, is used up at once. Its calculated uptake is at least tenfold faster on Ru(0001) by all 3 methods."}}